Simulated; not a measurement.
{"formula": "MnPSe3", "space_group": "R-3", "property": "relaxed structure and ground state", "method": {"name": "PBE0", "program": "dft", "in_general": "The crystal is relaxed with density functional theory in a plane-wave PAW code, using PBE0, a hybrid functional with a quarter of exact exchange, with spin. DFT starts from a learned potential's guess (PET-MAD or PET-OMat) where that lies near the starting structure, and from the starting structure too where the guess goes far. A few collinear magnetic orders are tried wherever a moment survives, and the relaxation keeps the starting symmetry unless such an order lowers it. All this is at 0 K, for perfectly ordered crystals, without zero-point energy, spin–orbit coupling, a Hubbard U or long-range dispersion forces. Here r²SCAN relaxes each crystal first and searches its magnetic orders. PBE0 then relaxes it again on a coarser k-mesh, and its energy is corrected to the usual mesh by the change that r²SCAN shows between the two. In HSE06, where we tested it, that leaves an error of about 2 meV per atom in an insulator, and up to 20 in a metal. Where both functionals give a crystal no moments and a gap of over 0.15 eV, and r²SCAN shows that the coarser mesh displaces its structure, that is corrected in the same way."}, "values": {"volume_Å3_per_atom": 26.79, "density_g_per_cm3": 4.0, "formation_energy_eV_per_atom": -0.579, "band_gap_eV": 3.31, "least_direct_gap_eV": 3.31, "magnetic_order": "antiferromagnetic", "net_spin_moment_μB_per_formula_unit": 0.0, "largest_atomic_spin_moment_μB": 4.51}, "structure": {"cell": {"a": 6.405, "c": 22.621}, "sites": [["Mn", "6c", 0, 0, 0.1668], ["P", "6c", 0, 0, 0.4512], ["Se", "18f", 0.0048, 0.3385, 0.2422]], "relaxed_in": "PBE0", "starting_structure": "a calculated one from the Materials Project", "before_relaxation": {"space_group": "R-3", "cell": {"a": 6.4, "c": 20.716}, "sites": [["Mn", "6c", 0, 0, 0.1676], ["P", "6c", 0, 0, 0.4464], ["Se", "18f", 0.0017, 0.3378, 0.2488]]}}, "notes_on_the_results": {"notes": ["Relaxed MnPSe₃: space group R-3, 10 atoms in the primitive cell, 26.79 Å³ per atom, 4.00 g/cm³", "Neighbours: Mn has 6 Se at 2.75 Å [MnSe₆ octahedron, angles 85 to 95°]. P has 3 Se at 2.19 Å and 1 P at 2.21 Å. Se has 1 P at 2.19 Å and 2 Mn at 2.75 Å. The shortest Mn–Mn distance is 3.70 Å.", "The strongest bonds, judged by their lengths, form layers, and the shortest contact between those is Se–Se at 4.63 Å.", "Formation energy: −0.579 eV per atom, from antiferromagnetic δ-Mn (space group Im-3m, not its usual form), black P (space group Cmce; measured enthalpies usually start from red P or else from white P, which lies higher) and trigonal Se (space group P3_121).", "Magnetism: antiferromagnetic, with no net moment. Spins are opposed in all of the Mn–Mn pairs at 3.70 Å. The spins form alternating (101) layers, 1.8 to 3.6 Å apart. The moments within atomic spheres, whose radii are about 0.4 of each atom's shortest bond and so grow with it, are Mn ±4.51 μB. r²SCAN searched the magnetic orders from eight collinear starts, and its best with opposed spins was then relaxed in PBE0, as were parallel spins. In PBE0 it lies 28 meV per Mn below them. In r²SCAN itself, the best order with opposed spins lies 42 meV per Mn below parallel spins.", "r²SCAN had relaxed the crystal to 24.70 Å³ per atom.", "Band gap (PBE0): 3.31 eV, direct, at a point near k = (0.33, 0.33, 0.42). On this structure r²SCAN's gap is 1.81 eV, and direct. Here k is in the reciprocal axes of the conventional cell."]}, "run_times": {"this_calculation": ["r²SCAN single point, 7 runs (spin-polarised): from 5 s (10 atoms, 25 k-points) to 11 s (20 atoms, 32 k-points, light settings) on 4 vCPUs (AMD EPYC), summing to 58 s.", "r²SCAN single point, 7 runs (spin-polarised): from 7 s (20 atoms, 32 k-points, light settings) to 14 s (10 atoms, 196 k-points) on 16 vCPUs, summing to 71 s.", "r²SCAN relaxation, 4 runs (10 atoms, spin-polarised): from 10 s (50 k-points, 6 steps) to 19 s (81 k-points, 8 steps) on 16 vCPUs, summing to 55 s.", "PBE0 single point, 2 runs (10 atoms, 25 k-points, spin-polarised): 19 to 34 s each on 16 vCPUs.", "PBEsol+U single point, 2 runs (10 atoms, 16 k-points, spin-polarised): 5 to 6 s each on 4 vCPUs (AMD EPYC).", "PBE0 single point, 2 runs (10 atoms, 25 k-points, spin-polarised): 61 s to 2.4 min each on 16 vCPUs (AMD EPYC).", "PBE0 relaxation, 4 runs (10 atoms, 25 k-points, spin-polarised): from 28 s (2 steps) to 2.0 min (8 steps) on 16 vCPUs, summing to 4.6 min.", "r²SCAN single point with band energies, 3 runs (10 atoms, 196 k-points, spin-polarised): from 16 s (bands at 30 k-points) to 60 s (bands at 49 k-points) on 16 vCPUs, summing to 98 s.", "PBE0 single point with band energies (10 atoms, 32 k-points, bands at 4 k-points, spin-polarised): 70 s on 16 vCPUs (AMD EPYC).", "Together these used 3.7 vCPU-hours."]}}